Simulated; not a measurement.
{"formula": "Pt6GaSn", "space_group": "I-42m", "property": "Bader charges", "method": {"name": "r²SCAN, with Bader's analysis of the density", "program": "our DFT code", "known_error": "In our tests on over 100 crystals, our DFT code's and VASP's mean charges of an element differed by 0.01 e in the median, and by about 0.3 e at most, in perchlorates, where our DFT code's match a calculation with all the electrons."}, "notes": ["A Bader charge is not an oxidation state: in a salt it's usually smaller, and in an alloy it also counts how the atoms share the space.", "Our own script averages the atoms' charges, and gives any maximum of the density on a bond between two like atoms of a non-metal or metalloid to those atoms.", "Electrons between the atoms, as in an electride, count as an atom's unless the density has a maximum there.", "The values leave out spin–orbit coupling."], "caution": "The crystal's structure or ground state is in some doubt; see the notes after the results.", "structure": {"cell": {"a": 5.611, "c": 7.947}, "sites": [["Pt", "4c", 0, 0.5, 0], ["Pt", "8i", 0.2357, 0.2357, 0.2473], ["Ga", "2a", 0, 0, 0], ["Sn", "2b", 0, 0, 0.5]], "relaxed_in": "r²SCAN", "starting_structure": "a guess, made by putting other elements into another crystal's structure, and relaxing or resizing it with learned potentials"}, "values": {"mean_charges_e": {"Pt": -0.38, "Ga": 0.96, "Sn": 1.29}, "mean_basin_volumes_Å3": {"Pt": 16.9, "Ga": 10.8, "Sn": 12.9}}, "ground_state": {"method": "r²SCAN", "program": "our DFT code", "energy_above_hull_meV_per_atom": 14, "magnetic_order": "none"}, "notes_on_the_results": {"notes": ["The remaining notes are on the crystal's structure and ground state.", "Another structure of this formula, one from Alexandria in space group P4/mmm, lies 11 meV per atom below the crystal."]}, "run_times": {"this_property": ["Our DFT code, r²SCAN single point with Bader charges (8 atoms, 9×9×9 k-mesh): 30 s on 4 vCPUs (AMD EPYC)."]}}